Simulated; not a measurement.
{"formula": "Sr2YAgSe4", "space_group": "P2/m", "property": "effective masses", "method": {"name": "r²SCAN+rVV10 without spin–orbit coupling or phonons, as the bare bands' conductivity masses, averaged over each edge's carriers at 300 K", "program": "The DFT code and BoltzTraP2 26.3.1", "known_error": "In our tests against HSE06 with spin–orbit coupling, r²SCAN's mean masses were 8% off for the electrons of 12 semiconductors and 13% off for the holes of nine, which were mostly too light."}, "notes": ["A carrier's mass is the harmonic mean over directions.", "The distance to the next band is the least at one k-point, among the states within 0.1 eV of the edge.", "Coordinates of k are in the reciprocal axes of the conventional cell.", "The remaining notes are on the crystal's structure and ground state.", "r²SCAN+rVV10 puts Cu's and Ag's filled d levels too high, so such a compound's gap is typically 0.6 to 1.1 eV too narrow, and can close."], "values": {"electron_mass_mₑ": 0.47, "electron_masses_by_direction_mₑ": {"along b": 0.29, "along [101]": 0.35, "along [10−1]": 7.1}, "electron_density_of_states_mass_mₑ": 0.83, "effective_density_of_conduction_states_at_300_K_per_cm3": 1.9e+19, "conduction_bottom_at": "Γ", "distance_to_the_next_conduction_band_eV": 1.2, "hole_mass_mₑ": 0.6, "hole_masses_by_direction_mₑ": {"along b": 0.3, "along [101]": 0.67, "at 2° from [10−1]": 4.1}, "hole_density_of_states_mass_mₑ": 0.89, "effective_density_of_valence_states_at_300_K_per_cm3": 2.1e+19, "valence_top_at": "zone-boundary point k = (0, 0, 0.5)", "distance_to_the_next_valence_band_eV": 0.39}, "structure": {"cell": {"a": 7.297, "b": 4.254, "c": 7.368, "beta": 109.83}, "sites": [["Ag", "1a", 0, 0, 0], ["Sr", "1e", 0.5, 0.5, 0], ["Sr", "1g", 0.5, 0, 0.5], ["Y", "1f", 0, 0.5, 0.5], ["Se", "2m", 0.2319, 0, 0.7361], ["Se", "2n", 0.2276, 0.5, 0.249]], "relaxed_in": "r²SCAN+rVV10", "starting_structure": "a calculated one from the Alexandria database"}, "ground_state": {"method": "r²SCAN+rVV10", "program": "dft", "energy_above_hull_meV_per_atom": 77, "magnetic_order": "none"}, "run_times": {"this_property": ["r²SCAN+rVV10 single point with band energies, 5 runs (8 atoms, 48 k-points): from 6 s (bands at 78 k-points) to 13 s (bands at 320 k-points) on 16 vCPUs (AMD EPYC), summing to 51 s.", "r²SCAN+rVV10 single point with band energies (8 atoms, 48 k-points, bands at 5 k-points): 8 s on 4 vCPUs (AMD EPYC).", "BoltzTraP2, band interpolation and Boltzmann transport (8 atoms, 3 bands, 598 irreducible k-points): 32 s on 4 vCPUs (AMD EPYC).", "Together these used 16 vCPU-minutes."]}}